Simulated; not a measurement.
{"material": "perovskite KTaO₃, as a (001) film at −3% biaxial strain", "wanted": "its permittivity, soft modes and gap, as a capacitor's dielectric", "series": ["perovskite KTaO₃, as a (001) film under biaxial strain: the strain changes", "perovskite ATaO₃, as a (001) film at −3% biaxial strain: A changes", "perovskite KMO₃, as a (001) film at −3% biaxial strain: M changes"], "method": "Plane-wave PAW DFT in VASP 6.6.1 (a patched build, r10), at 0 K and without spin, in a neutral periodic cell, K₄Ta₄O₁₂. It has a cutoff of 600 eV, mostly the GW potentials, a correction for Pulay stress, and 16 k-points, moved a quarter of a step off Γ. The learned potential PET-MAD searched for distortions from 34 shaken starts, in 2 orientations, and PBEsol relaxed its lowest minimum. Each functional relaxed the atoms and the lattice itself, and went on downhill wherever a vibration at Γ was unstable, alone or with a strain, whose stiffness was taken from the learned potential. So only distortions with this cell's period were tried. The film is a bulk cell with no surfaces, which can stretch and shear out of its plane. Its strain is counted from the stress-free cell's lattice in the same functional, made cubic at its own volume, and is positive in tension. Force constants are by central differences: along all 57 directions in PBEsol, and along the soft and polar ones (12 in r²SCAN+rVV10 and 19 in the LDA) in the others, with PBEsol's between the rest. Optical permittivities and Born charges are by perturbation theory, which VASP doesn't have for meta-GGAs. So each permittivity that is labelled r²SCAN+rVV10 has that functional's structure and forces, but PBEsol's optical part and Born charges on that structure. For fields of 1 MV/cm, the atoms are relaxed at fixed strain under the field's forces on their zero-field Born charges, with the symmetry that the field leaves. Gaps are on a finer mesh through Γ. A hybrid's is for the r²SCAN+rVV10 structure, as PBEsol's gap there plus the hybrid's change from it on a coarse mesh. The dielectric-dependent hybrid is PBE0 with its share of exact exchange set to 1 over PBEsol's mean optical permittivity there.", "definitions": "Permittivities are relative and at fixed strain, for one domain with classical ions at 0 K, and have no part from moving walls, hopping defects or carriers. a, b and c are the conventional axes of the ideal perovskite structure, as this cell deforms them. Where it shears them, values along a, b and c are along the three perpendicular directions that lie nearest to them. A mean is a third of the trace. A numerical range is for every force constant being 0.1 eV/Å² stiffer or softer, and a permittivity is given as over a value where a direction that carries a dipole is too flat to resolve. The permittivity between two fields is the change in electric displacement over the change in field, each applied to the relaxed cell. An axis's soft mode is the lowest transverse vibration that gives at least a tenth of the ions' permittivity along it, or else the one that gives most. Where several give about a tenth, a slight change in the forces can change which that is. Even with no strain, a film's plane can split equal vibrations, and so their share. A negative frequency is an imaginary one. A polar distortion is one that allows a polarisation which the ions on their ideal sites wouldn't, and may be only a dopant's off-centring. Shifts are from the nearest ideal sites, less the anions' mean shift. Their polarisation has no part from the electrons, and includes that of the atoms that move around a dopant or vacancy, which isn't ferroelectricity. Space groups hold within 0.012 Å, and coordinations are Hoppe's effective ones. A cell's framework is the bonds of the cations on Ta's sites, up to 1.3 times each one's mean length. The cell counts as its phase while it keeps most of the ideal framework's bonds, gains few others, and keeps roughly its shape, so it may be tilted, distorted, or rebuilt around a dopant.", "known_errors": ["Against measurements, where the first method is judged by marks that were set beforehand. In these checks alone, a cell with any polar distortion counts as having a 1/ε of 0, since none of the measured crystals is ferroelectric.", "1/ε of titanates and KTaO₃ at room temperature, in r²SCAN+rVV10, PBEsol and the LDA: 5 values are off by a mean 46%, 61% and 32%, or with signs −43%, −61% and −12% (mark 20%). That misses. Scored again afterwards, with each polar cell's own permittivity: 5 values are off by a mean 36%, 42% and 32%, or with signs −33%, −41% and −12%.", "1/ε of rutile, titanates and BaZrO₃ under 50 K, in r²SCAN+rVV10, PBEsol and the LDA: 6 values are off by a mean 32%, 49% and 31%, or with signs −27%, −49% and −2.7% (mark 20%). That misses.", "1/ε between undoped oxides or their axes, in r²SCAN+rVV10, PBEsol and the LDA: 20 changes are off by 23%, 24% and 26% of their mean size (mark 50%); the sign is right in 20, 20 and 20 of 20 (mark 80%). That passes. Scored again afterwards, with each polar cell's own permittivity: 20 changes are off by 24%, 26% and 26% of their mean size; the sign is right in 20, 19 and 20 of 20.", "Whether a crystal, alloy or strained film is ferroelectric when cold, in r²SCAN+rVV10, PBEsol and the LDA: it's right in 17, 15 and 17 of 19 (mark 80%). That passes.", "Anatase's soft mode under strain, with no measurement on strained rutile, in r²SCAN+rVV10, PBEsol and the LDA: 3 changes are off by 113%, 121% and 62% of their mean size (mark 50%); the sign is right in 3, 3 and 3 of 3 (mark 100%). That misses.", "SrTiO₃'s permittivity between ±1 MV/cm at room temperature, from a fit that is probably extrapolated, and which of two directions in rutile a field lowers more, in r²SCAN+rVV10, PBEsol and the LDA: 1 value is off by 39%, 54% and 17%, or with signs 39%, 54% and 17% (mark 30%); the sign is right in 1, 1 and 1 of 1 (mark 100%). That misses.", "Undoped oxides' soft modes at room temperature, in r²SCAN+rVV10, PBEsol and the LDA: 11 values are off by a mean 17%, 27% and 15%, or with signs −14%, −27% and −9% (mark 15%). That misses.", "Lattice constants from rutile to RuO₂, IrO₂ and SnO₂, in r²SCAN+rVV10, PBEsol and the LDA: 6 changes are off by 10%, 17% and 16% of their mean size (mark 20%); the sign is right in 6, 6 and 6 of 6 (mark 100%). That passes.", "Undoped oxides' lattice constants at room temperature, in r²SCAN+rVV10, PBEsol and the LDA: 12 values are off by a mean 0.2%, 0.3% and 1.2%, or with signs −0.2%, −0.3% and −1.2% (mark 0.5%). That passes.", "Undoped oxides' optical permittivity, which for the first method is PBEsol's on its structure, in r²SCAN+rVV10, PBEsol and the LDA: 7 values are off by a mean 15%, 16% and 15%, or with signs 15%, 16% and 15% (mark 10%). That misses.", "Undoped oxides' gaps, mostly optical ones, in HSE06, the dielectric-dependent hybrid, r²SCAN+rVV10, PBEsol and the LDA: 18 values are off by a mean 8%, 6%, 29%, 42% and 40%, or with signs −2.6%, 3.0%, −29%, −42% and −40% (mark 10%); 11 changes are off by 38%, 20%, 38%, 48% and 43% of their mean size (mark 50%); the sign is right in 10, 11, 10, 9 and 10 of 11 (mark 80%). That passes.", "A ferroelectric cell's permittivity is that of one frozen domain. So a dopant or strain that makes it more polar can lower it here, and yet raise it at room temperature, by bringing the Curie point nearer. No such permittivity has a check against measurements.", "A finer k-mesh moved a soft mode's force constant by up to 0.1 eV/Å² in rutile, anatase and SrTiO₃, which is about 3% of a permittivity of 100, and 30% of one of 1,000. Equivalent axes can differ by as much. Four cases were repeated whole on finer meshes, which moved their gaps by under 1%.", "In the first 63 repeats in Quantum ESPRESSO, with other potentials, PBEsol's 1/ε differed by a median 3%. Soft crystals differed more: KTaO₃'s permittivity was about 330 here and 2,500 there, and BaO's 109 and 75.", "The learned potential slightly favours polar forms. Of the first 135 cells that were searched again from another seed, two ended lower, by 1 and 4 meV per formula unit. "], "doubts": ["Some of these results are doubtful; see the notes after them."], "static_permittivity_normal_to_the_film": {"r²SCAN+rVV10": 16.4, "PBEsol": 15.9, "LDA": 25.0}, "static_permittivity_along_a_b_c": {"r²SCAN+rVV10": [34.2, 34.2, 16.4], "PBEsol": [36.6, 36.6, 15.9], "LDA": [38.4, 38.4, 25.0]}, "mean_static_permittivity": {"r²SCAN+rVV10": 28.3, "PBEsol": 29.7, "LDA": 33.9}, "optical_permittivity_along_a_b_c": {"PBEsol on the r²SCAN+rVV10 structure": [5.14, 5.14, 4.56], "PBEsol": [5.13, 5.13, 4.53], "LDA": [5.25, 5.25, 4.77]}, "normal to the film": {"static_permittivity's_numerical_range": {"r²SCAN+rVV10": [16.3, 16.5], "PBEsol": [15.8, 16.1], "LDA": [23.9, 26.7]}, "permittivity_between_fields_of_±1_MV_per_cm": {"r²SCAN+rVV10": 16.4, "PBEsol": 15.7, "LDA": 25.1}, "polarisation_gained_in_each_field_uC_per_cm2": {"r²SCAN+rVV10": [1.39, 1.33], "PBEsol": [1.32, 1.28], "LDA": [2.22, 2.04]}, "energy_stored_in_each_field_J_per_cm3": {"r²SCAN+rVV10": [0.71, 0.65], "PBEsol": [0.65, 0.63], "LDA": [1.11, 0.98]}}, "soft_mode_along_a_b_c_per_cm": {"r²SCAN+rVV10": [181, 181, 278], "PBEsol": [172, 172, 278], "LDA": [170, 170, 82]}, "its_share_of_the_ions'_permittivity": {"r²SCAN+rVV10": [0.39, 0.39, 0.81], "PBEsol": [0.34, 0.34, 0.76], "LDA": [0.52, 0.52, 0.25]}, "the_cell's_lowest_and_highest_optical_vibration_per_cm": {"PBEsol": [43, 995]}, "gap_eV": {"r²SCAN+rVV10": 2.85, "PBEsol": 2.32, "LDA": 2.42, "HSE06": 3.83, "dielectric-dependent hybrid": 4.17}, "dielectric-dependent_hybrid's_share_of_exact_exchange": 0.202, "space_group": {"r²SCAN+rVV10": "P4mm, with a polar distortion", "PBEsol": "P4mm, with a polar distortion", "LDA": "I4cm, with a polar distortion"}, "a_b_c_A": {"r²SCAN+rVV10": [3.863, 3.863, 4.113], "PBEsol": [3.867, 3.867, 4.126], "LDA": [3.839, 3.839, 4.059]}, "angles_deg": {"r²SCAN+rVV10": [90.0, 90.0, 90.0], "PBEsol": [90.0, 90.0, 90.0], "LDA": [90.0, 90.0, 90.0]}, "volume_per_formula_unit_A3": {"r²SCAN+rVV10": 61.36, "PBEsol": 61.71, "LDA": 59.81}, "mean_polar_shift_of_Ta_along_a_b_c_A": {"r²SCAN+rVV10": [0.0, 0.0, -0.189], "PBEsol": [0.0, 0.0, -0.198], "LDA": [0.0, 0.0, -0.161]}, "polarisation_of_the_ions'_shifts_by_formal_charges_uC_per_cm2": {"r²SCAN+rVV10": 27.9, "PBEsol": 29.1, "LDA": 24.2}, "mean_angle_at_the_anions_that_join_octahedra_deg": {"r²SCAN+rVV10": 172.3, "PBEsol": 172.0, "LDA": 170.9}, "saddles_that_it_left": {"LDA": ["P4mm, with a vibration of 56i per cm, for a gain of 2.25 meV per formula unit"]}, "as_a_film": {"normal_along_a_b_c": [0.0, 0.0, 1.0], "mean_stress_in_the_plane_GPa": {"r²SCAN+rVV10": -14.4, "PBEsol": -13.2, "LDA": -13.9}, "energy_over_the_stress-free_cell_meV_per_formula_unit": {"r²SCAN+rVV10": 179.8, "PBEsol": 165.9, "LDA": 180.1}}, "what_explains_them_in_r²SCAN+rVV10": {"by_element": {"K": {"mean_bond_A": 2.777, "shortest_bond_A": 2.73, "coordination": 11.6, "largest_shift_A": 0.12, "mean_PBEsol_born_charge_along_a_b_c_e": [1.16, 1.16, 1.18]}, "Ta": {"mean_bond_A": 1.941, "shortest_bond_A": 1.878, "coordination": 5.5, "largest_shift_A": 0.19, "mean_PBEsol_born_charge_along_a_b_c_e": [8.37, 8.37, 6.51]}, "O": {"largest_shift_A": 0.01, "mean_PBEsol_born_charge_along_a_b_c_e": [-3.18, -3.18, -2.57]}}, "framework's_bonds": {"ideal": 24, "lost": 0, "new": 0}, "valence_edge": {"over_the_mean_potential_at_the_oxygen_cores_eV": 122.32, "elements'_shares": {"O": 1.0}}, "conduction_edge": {"over_the_mean_potential_at_the_oxygen_cores_eV": 125.16, "elements'_shares": {"Ta": 0.94}}}, "changes": {"from": "perovskite KTaO₃, as a (001) film at 0% biaxial strain", "1000 over the static permittivity normal to the film": {"r²SCAN+rVV10": 56.4, "PBEsol": 59.6, "LDA": 33.7, "methods_agree_on_the_sign": "yes"}, "1000 over the mean static permittivity": {"r²SCAN+rVV10": 30.9, "PBEsol": 30.6, "LDA": 23.3, "methods_agree_on_the_sign": "yes"}, "the permittivity between fields of ±1 MV/cm normal to the film": {"methods_agree_on_the_sign": "yes"}, "the gap, in eV": {"r²SCAN+rVV10": 0.23, "PBEsol": 0.2, "LDA": 0.32, "HSE06": 0.25, "dielectric-dependent hybrid": 0.41, "methods_agree_on_the_sign": "yes"}}, "r²SCAN+rVV10_structure": {"cell_A": [[3.863, 3.863, 0.0], [3.863, -3.863, 0.0], [0.0, 0.0, -8.226]], "fractional_positions": {"K": "0.0000 0.0000 0.5072; 0.0000 0.0000 0.0072; 0.5000 0.5000 0.5072; 0.5000 0.5000 0.0072", "Ta": "0.0000 0.5000 0.7655; 0.0000 0.5000 0.2655; 0.5000 0.0000 0.7655; 0.5000 0.0000 0.2655", "O": "0.0000 0.5000 0.4937; 0.0000 0.5000 0.9937; 0.2500 0.2500 0.7418; 0.5000 0.0000 0.4937; 0.2500 0.2500 0.2418; 0.5000 0.0000 0.9937; 0.2500 0.7500 0.7418; 0.2500 0.7500 0.2418; 0.7500 0.2500 0.7418; 0.7500 0.7500 0.7418; 0.7500 0.2500 0.2418; 0.7500 0.7500 0.2418"}}, "notes_on_the_results": {"doubts": ["The functionals end in different space groups, which adds to their differences.", "In the LDA the cell is polar, so its permittivity may be a frozen ferroelectric's, and far from that at room temperature."]}, "run_times": ["a search with the learned potential PET-MAD, 2 runs (20 atoms): 94 to 97 s each on 16 vCPUs (AMD EPYC).", "PBEsol relaxation in VASP, 4 runs (20 atoms): 138 to 516 s each on 16 vCPUs (AMD EPYC, Intel Xeon).", "PBEsol forces on displaced atoms in VASP, 2 runs (20 atoms): 399 to 520 s each on 16 vCPUs (AMD EPYC, Intel Xeon).", "r²SCAN+rVV10 relaxation in VASP, 2 runs (20 atoms): 527 to 592 s each on 16 vCPUs (AMD EPYC, Intel Xeon).", "PBEsol permittivity and Born charges by perturbation theory in VASP, 3 runs (20 atoms): 509 to 646 s each on 16 vCPUs (AMD EPYC).", "r²SCAN+rVV10 forces on displaced atoms in VASP, 4 runs (20 atoms): 503 to 691 s each on 16 vCPUs (AMD EPYC, Intel Xeon).", "r²SCAN+rVV10 relaxation under constant forces in VASP, 2 runs (20 atoms): 566 to 605 s each on 16 vCPUs (AMD EPYC).", "r²SCAN+rVV10 levels on a fine mesh in VASP (20 atoms): 272 s on 16 vCPUs (AMD EPYC).", "PBEsol relaxation under constant forces in VASP, 2 runs (20 atoms): 141 to 147 s each on 16 vCPUs (AMD EPYC, Intel Xeon).", "PBEsol levels on a fine mesh in VASP, 3 runs (20 atoms): 134 to 189 s each on 16 vCPUs (AMD EPYC, Intel Xeon).", "LDA relaxation in VASP, 3 runs (20 atoms): 279 to 442 s each on 16 vCPUs (AMD EPYC).", "LDA forces on displaced atoms in VASP, 6 runs (20 atoms): 128 to 552 s each on 16 vCPUs (AMD EPYC, Intel Xeon).", "LDA permittivity and Born charges by perturbation theory in VASP (20 atoms): 402 s on 16 vCPUs (Intel Xeon).", "LDA relaxation under constant forces in VASP, 2 runs (20 atoms): 151 to 168 s each on 16 vCPUs (AMD EPYC, Intel Xeon).", "LDA levels on a fine mesh in VASP (20 atoms): 198 s on 16 vCPUs (AMD EPYC).", "HSE06 single point in VASP, 2 runs (20 atoms): 420 to 750 s each on 32 vCPUs (AMD EPYC).", "dielectric-dependent hybrid single point in VASP (20 atoms): 450 s on 32 vCPUs (Intel Xeon)."]}